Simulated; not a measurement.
{"material": "amorphous Tm₀.₉La₀.₁O₁.₅ on Ga₂AsSb", "family": "amorphous insulators on silicon, germanium and other cubic channels", "design": {"channel": "Ga2AsSb", "host": "Tm", "guest": "La", "share": 0.1, "nitrogen": 0}, "what": "one cell of amorphous Tm₀.₉La₀.₁O₁.₅", "formula": "La4Tm36O60", "method": "Quenched from the melt with the learned potential PET-MAD, which also gave the vibrations, and relaxed with its cell in r²SCAN (our DFT code). The gap with vibrations is from one snapshot, so its difference from the gap at rest is noisy. A gap is at Γ. It passes over one filled level for every 20 anions, and up to as many empty ones that are spread over fewer than ten atoms. The optical permittivity is from r²SCAN in VASP.", "check_against_measurements": {"summary": "This method failed its check, against internal photoemission from one group on 12 channels and photoemission from seven groups on silicon. Between channels, a change in the insulator's conduction edge over the channel's valence edge was 0.68 eV off (root mean square), where 0.5 was allowed and predicting no change gives 0.70. A change of insulator was 0.69 eV off for electrons, against 0.64, and 0.87 for holes, against 0.92. Without silica, both were about twice as far off as predicting no change. Against internal photoemission, the conduction edges of insulators other than silica lay 0.5 eV too low on silicon, on average, and 0.5 eV too high on germanium. Barriers for holes were 0.7 eV too high on average, and Al₂O₃'s and HfO₂'s on silicon 0.9 to 2.3 eV too high. Nine of the alloy channels weren't compared, SiGe among them. The channel's gap, which the barrier for electrons subtracts, is unchecked, as are the density, the permittivity and the bonds.", "properties": {}}, "known_limit": "Where our DFT code holds a lanthanide's 4f shell in the core, it uses pslibrary's PAW files with an added f projector. That projector was set by agreement with VASP, so a repeat in VASP isn't wholly independent.", "caveats": ["The learned potential treated Tm as Lu. DFT has Tm with its 4f shell in the core, so the edges leave out any 4f levels.", "By our own rule, a cell is partly crystallised if its cations' strongest Bragg peak is over half a perfect crystal's. Glassy ones have 0.15 to 0.4 of it, and some lie between.", "The hybrid's gaps of these glasses can miss those of real films by about 2 eV either way. Silica's is 9.9 eV against a measured 8.9 (Afanas'ev and Stesmans, 2000)."], "quench_ps": 14.4, "partly_crystallised": false, "density_g_cm3": 8.805, "optical_permittivity_zz": 3.837, "gap_ev": {"r2scan": 4.198, "hse06": 5.203, "dielectric_dependent_pbe0": 6.034, "dielectric_dependent_pbe0_with_vibrations": 5.461}, "cations": {"La": {"anions_around": 6.25, "median_bond_angstrom": 2.498}, "Tm": {"anions_around": 6.306, "median_bond_angstrom": 2.236}}, "largest_force_left_ev_angstrom": 0.04, "structure_from_learned_potential": {"lattice_angstrom": [[11.287, 0.0, 0.0], [0.0, 11.287, 0.0], [0.0, 0.0, 11.287]], "sites_fractional": [["La", 0.9881, 0.7105, 0.5282], ["Tm", 0.7258, 0.0326, 0.9929], ["La", 0.4131, 0.8824, 0.9546], ["Tm", 0.5021, 0.0945, 0.7612], ["Tm", 0.3349, 0.5499, 0.535], ["O", 0.8927, 0.8614, 0.6649], ["O", 0.3449, 0.0919, 0.0335], ["Tm", 0.746, 0.5055, 0.7173], ["O", 0.8802, 0.1552, 0.678], ["O", 0.6414, 0.3377, 0.3883], ["O", 0.1298, 0.8924, 0.5806], ["O", 0.7941, 0.6164, 0.5553], ["O", 0.1031, 0.382, 0.8678], ["Tm", 0.6853, 0.3169, 0.9238], ["O", 0.0386, 0.6468, 0.963], ["O", 0.5656, 0.5448, 0.622], ["O", 0.4564, 0.8587, 0.1575], ["O", 0.1043, 0.3708, 0.1826], ["Tm", 0.2166, 0.8243, 0.7337], ["O", 0.5729, 0.7982, 0.6281], ["Tm", 0.7099, 0.1879, 0.5894], ["O", 0.8978, 0.3145, 0.3541], ["La", 0.0374, 0.9941, 0.0413], ["O", 0.6502, 0.092, 0.1518], ["Tm", 0.0983, 0.487, 0.3473], ["O", 0.7452, 0.8314, 0.3886], ["Tm", 0.6247, 0.692, 0.4744], ["Tm", 0.4816, 0.6726, 0.7358], ["O", 0.3802, 0.3405, 0.014], ["O", 0.1484, 0.0641, 0.2415], ["O", 0.3566, 0.2327, 0.7619], ["O", 0.8126, 0.6198, 0.0856], ["O", 0.3428, 0.7303, 0.6124], ["Tm", 0.1873, 0.6931, 0.0622], ["O", 0.2116, 0.8755, 0.0794], ["Tm", 0.3896, 0.7171, 0.2768], ["Tm", 0.8609, 0.9839, 0.3695], ["Tm", 0.4388, 0.5291, 0.9599], ["O", 0.5083, 0.8252, 0.3937], ["O", 0.4594, 0.09, 0.2778], ["Tm", 0.7997, 0.4664, 0.4269], ["O", 0.4564, 0.5859, 0.3944], ["O", 0.1323, 0.3039, 0.4357], ["O", 0.3718, 0.3634, 0.5301], ["O", 0.1014, 0.1967, 0.6809], ["Tm", 0.6017, 0.94, 0.2695], ["Tm", 0.2616, 0.2194, 0.588], ["Tm", 0.5613, 0.4666, 0.2575], ["O", 0.5224, 0.698, 0.9242], ["O", 0.2851, 0.8581, 0.3539], ["Tm", 0.0089, 0.0121, 0.6727], ["O", 0.9392, 0.5778, 0.3451], ["O", 0.1546, 0.5705, 0.5], ["Tm", 0.7469, 0.2198, 0.2564], ["O", 0.2483, 0.5276, 0.9981], ["O", 0.3782, 0.9458, 0.7406], ["O", 0.8509, 0.3871, 0.5918], ["O", 0.721, 0.8487, 0.1483], ["O", 0.3525, 0.516, 0.7474], ["Tm", 0.4891, 0.2017, 0.1058], ["Tm", 0.8238, 0.7151, 0.2539], ["Tm", 0.1767, 0.5484, 0.8229], ["O", 0.7713, 0.6887, 0.8127], ["O", 0.9902, 0.8433, 0.3499], ["O", 0.5801, 0.4678, 0.856], ["O", 0.6481, 0.3428, 0.1237], ["Tm", 0.2493, 0.239, 0.9164], ["Tm", 0.9612, 0.2535, 0.8315], ["Tm", 0.2881, 0.432, 0.1578], ["Tm", 0.9796, 0.2608, 0.5422], ["O", 0.0786, 0.9187, 0.8299], ["O", 0.9929, 0.081, 0.4678], ["O", 0.8288, 0.1859, 0.952], ["O", 0.2844, 0.7248, 0.8841], ["O", 0.6632, 0.0393, 0.6857], ["O", 0.7077, 0.0969, 0.4019], ["O", 0.08, 0.6798, 0.7213], ["O", 0.5742, 0.1592, 0.9291], ["O", 0.6186, 0.9093, 0.893], ["Tm", 0.9504, 0.7679, 0.8358], ["Tm", 0.3158, 0.9918, 0.2015], ["La", 0.9461, 0.4802, 0.0353], ["Tm", 0.3993, 0.8963, 0.5286], ["O", 0.5149, 0.1913, 0.5915], ["O", 0.418, 0.3328, 0.2567], ["O", 0.6939, 0.5902, 0.32], ["O", 0.4447, 0.5677, 0.1451], ["O", 0.8476, 0.4189, 0.8707], ["O", 0.6658, 0.3111, 0.7269], ["Tm", 0.4716, 0.2281, 0.4089], ["Tm", 0.7017, 0.744, 0.9867], ["O", 0.0821, 0.1551, 0.9468], ["Tm", 0.0481, 0.2156, 0.2775], ["Tm", 0.1394, 0.9594, 0.407], ["Tm", 0.7128, 0.869, 0.7245], ["Tm", 0.4884, 0.3733, 0.6933], ["O", 0.3055, 0.0695, 0.4888], ["O", 0.2131, 0.6011, 0.2342], ["O", 0.9005, 0.0996, 0.2179], ["O", 0.8598, 0.892, 0.951]]}, "structure_after_r2scan": {"lattice_angstrom": [[11.614, -0.079, -0.487], [-0.079, 11.118, 0.056], [-0.487, 0.056, 11.117]], "sites_fractional": [["La", 0.986, 0.7106, 0.5315], ["Tm", 0.7242, 0.0351, 0.0003], ["La", 0.4233, 0.8722, 0.9627], ["Tm", 0.5192, 0.0818, 0.7629], ["Tm", 0.339, 0.546, 0.5304], ["O", 0.8956, 0.8706, 0.6541], ["O", 0.3474, 0.076, 0.0241], ["Tm", 0.7614, 0.5085, 0.7097], ["O", 0.9088, 0.1618, 0.6971], ["O", 0.6417, 0.3475, 0.3776], ["O", 0.1287, 0.8812, 0.5811], ["O", 0.8018, 0.6144, 0.5515], ["O", 0.0559, 0.3776, 0.7529], ["Tm", 0.6841, 0.332, 0.938], ["O", 0.013, 0.6854, 0.007], ["O", 0.5791, 0.5518, 0.6276], ["O", 0.4504, 0.8614, 0.1665], ["O", 0.0985, 0.3644, 0.1915], ["Tm", 0.2264, 0.8144, 0.7362], ["O", 0.5789, 0.815, 0.6299], ["Tm", 0.728, 0.2023, 0.6025], ["O", 0.8941, 0.3433, 0.3066], ["La", 0.0476, 0.9837, 0.0403], ["O", 0.6408, 0.0932, 0.1515], ["Tm", 0.0944, 0.4869, 0.3498], ["O", 0.7362, 0.8401, 0.3905], ["Tm", 0.6237, 0.6937, 0.4745], ["Tm", 0.5028, 0.6784, 0.7359], ["O", 0.3545, 0.3289, 0.9938], ["O", 0.141, 0.0625, 0.2348], ["O", 0.3801, 0.2221, 0.7492], ["O", 0.7936, 0.619, 0.1001], ["O", 0.3508, 0.727, 0.6132], ["Tm", 0.1898, 0.6804, 0.047], ["O", 0.216, 0.8649, 0.0878], ["Tm", 0.3779, 0.7164, 0.2727], ["Tm", 0.8589, 0.9929, 0.4013], ["Tm", 0.41, 0.5257, 0.9402], ["O", 0.5046, 0.8269, 0.3942], ["O", 0.4651, 0.093, 0.2765], ["Tm", 0.8006, 0.4685, 0.4115], ["O", 0.4584, 0.5868, 0.3911], ["O", 0.1285, 0.3077, 0.4494], ["O", 0.3843, 0.3586, 0.519], ["O", 0.1515, 0.164, 0.6971], ["Tm", 0.6005, 0.9422, 0.2708], ["Tm", 0.2737, 0.2093, 0.5728], ["Tm", 0.5484, 0.4766, 0.2458], ["O", 0.5293, 0.688, 0.9314], ["O", 0.2778, 0.8486, 0.3563], ["Tm", 0.0291, 0.014, 0.6788], ["O", 0.9405, 0.5879, 0.3439], ["O", 0.1549, 0.5561, 0.5234], ["Tm", 0.744, 0.2244, 0.2541], ["O", 0.1981, 0.5014, 0.9662], ["O", 0.3774, 0.9403, 0.7456], ["O", 0.8444, 0.3721, 0.5762], ["O", 0.7157, 0.8595, 0.1374], ["O", 0.3542, 0.5076, 0.7306], ["Tm", 0.4847, 0.2049, 0.0982], ["Tm", 0.8167, 0.7318, 0.2606], ["Tm", 0.1703, 0.5202, 0.7721], ["O", 0.7697, 0.6909, 0.8082], ["O", 0.9743, 0.847, 0.3548], ["O", 0.5551, 0.4567, 0.8672], ["O", 0.631, 0.349, 0.1238], ["Tm", 0.2586, 0.1923, 0.8854], ["Tm", 0.9456, 0.2591, 0.8617], ["Tm", 0.2682, 0.4147, 0.1401], ["Tm", 0.0097, 0.2837, 0.5904], ["O", 0.0935, 0.9081, 0.8383], ["O", 0.0115, 0.0909, 0.4786], ["O", 0.8246, 0.1991, 0.9864], ["O", 0.2973, 0.704, 0.8879], ["O", 0.6962, 0.0637, 0.7257], ["O", 0.7148, 0.1111, 0.4157], ["O", 0.0741, 0.676, 0.7344], ["O", 0.5771, 0.1688, 0.9284], ["O", 0.6096, 0.9126, 0.8861], ["Tm", 0.9522, 0.7671, 0.8388], ["Tm", 0.3134, 0.9946, 0.2096], ["La", 0.938, 0.5005, 0.0738], ["Tm", 0.4016, 0.8919, 0.525], ["O", 0.5363, 0.1849, 0.5909], ["O", 0.4151, 0.3329, 0.2432], ["O", 0.6853, 0.6006, 0.3176], ["O", 0.4074, 0.569, 0.1299], ["O", 0.8522, 0.4332, 0.8943], ["O", 0.6819, 0.3304, 0.7343], ["Tm", 0.4883, 0.2352, 0.406], ["Tm", 0.7033, 0.7428, 0.9807], ["O", 0.0859, 0.1621, 0.9507], ["Tm", 0.0349, 0.2109, 0.2934], ["Tm", 0.1348, 0.9512, 0.4034], ["Tm", 0.7299, 0.8846, 0.73], ["Tm", 0.4984, 0.3678, 0.6959], ["O", 0.3058, 0.0592, 0.4728], ["O", 0.2056, 0.5885, 0.2306], ["O", 0.8856, 0.094, 0.2429], ["O", 0.8536, 0.9031, 0.9289]]}, "run_times": ["r²SCAN and HSE06 on the channel's crystal in our DFT code (8 atoms): 91 s on 16 vCPUs (AMD EPYC).", "melt, quench and vibrations of the glass with PET-MAD, 6 runs (100 atoms): 745 to 1,384 s each on 4 vCPUs (AMD EPYC, Intel Xeon).", "r²SCAN relaxation of the glass in our DFT code, 6 runs (100 atoms): 175 to 673 s each on 16 vCPUs (AMD EPYC, Intel Xeon).", "levels of the glass in our DFT code, once with HSE06 and twice with dielectric-dependent PBE0, 6 runs (100 atoms): 272 to 358 s each on 16 vCPUs (AMD EPYC, Intel Xeon).", "melt and quench of the insulator on the channel with PET-MAD, 10 runs (235 atoms): 714 to 1,458 s each on 16 vCPUs (AMD EPYC, Intel Xeon).", "r²SCAN relaxation of the stack in our DFT code, 10 runs (235 atoms): 340 to 862 s each on 16 vCPUs (AMD EPYC, Intel Xeon)."]}